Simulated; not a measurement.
{"formula": "Sc4CP2", "space_group": "Pbam", "property": "orbital make-up of the electronic states", "method": {"name": "r²SCAN, with Löwdin's projections of the states", "program": "our DFT code", "known_error": "In our tests on 61 crystals, our DFT code and VASP agreed within 0.05 eV on a centre and 1 point on a share nine times in ten, but another choice of orbitals often changes a share by 10 to 60% of itself, and typically moves a centre by 0.1 eV, or by 0.3 for an early metal's d and 0.7 for a metal's p."}, "notes": ["Our DFT code projects the states on free atoms' orbitals, made orthogonal by Löwdin's method, and our own script averages over energy, so counts and shares are approximate.", "A shell's centre is the mean energy of the middle 80% of its filled states, over all its element's atoms, and its marks are the means around their 10% and 90% points. Its count includes its share of the bonds, so a formally empty shell has one too.", "Energies are from the Fermi level, and states are counted down to −17 eV. A shell may have gaps between its marks, so its centre is a mean and needn't be a level. Weight in a distant band can pull a mark far out, and the centre too.", "Densities of states are of both spins, and are converged to about 5%, except beside narrow peaks and in dips. Those at the Fermi level are averaged over about 0.1 eV, so beside a steep edge they take in its tail.", "The rest of the states lies in shells that aren't named, such as most elements' outer s, or in no orbital, as between the atoms. Most metals' empty p shells aren't projected on, so their neighbours' counts and shares take in part of that weight.", "The d shell of Sc is wide enough to take in part of the neighbours' states, so its weight in the filled states and at the Fermi level can be too high."], "caution": "The crystal's structure or ground state is in some doubt; see the notes after the results.", "structure": {"cell": {"a": 6.512, "b": 10.459, "c": 3.684}, "sites": [["Sc", "4g", 0.1233, 0.1966, 0], ["Sc", "4h", 0.218, 0.9471, 0.5], ["C", "2a", 0, 0, 0], ["P", "4h", 0.0863, 0.6787, 0.5]], "relaxed_in": "r²SCAN", "starting_structure": "a calculated one from the Alexandria database"}, "values": {"filled_shells": {"Sc 3d": {"electrons_per_atom": 1.8, "centre_eV": null, "lower_mark_eV": null, "upper_mark_eV": -0.2}, "C 2p": {"electrons_per_atom": 3.5, "centre_eV": -2.54, "lower_mark_eV": -3.9, "upper_mark_eV": -2.0}, "P 3p": {"electrons_per_atom": 4.1, "centre_eV": -3.21, "lower_mark_eV": -4.6, "upper_mark_eV": -2.0}}, "states_at_the_fermi_level_per_eV_per_atom": 0.58, "mean_states_per_eV_per_atom_in_ranges_from_the_fermi_level": {"−1.5 to 0 eV": 0.2, "−0.3 to 0 eV": 0.5, "0 to 0.3 eV": 0.6, "0 to 1.5 eV": 0.61}, "shares_at_the_fermi_level_percent": {"Sc 3d": 86, "P 3p": 3, "C 2p": 2, "the rest": 9}, "states_at_the_fermi_level_per_eV_per_atom_of_its_element": {"Sc 3d": 0.87, "C 2p": 0.07, "P 3p": 0.066}}, "ground_state": {"method": "r²SCAN", "program": "our DFT code", "energy_above_hull_meV_per_atom": 13, "magnetic_order": "ferromagnetic", "kind_of_order_is_decided_in_this_method": false}, "notes_on_the_results": {"notes": ["Part of Sc 3d lies far down, among the s bands, which pull its lower mark down to −7.4 eV, and can pull its centre too, which comes out at −2.48 eV, so neither is given as a value.", "Within 1.5 eV of the Fermi level the density of states, per eV and atom and averaged over about 0.1 eV, is highest (0.73) at +1.40 eV. Within 1.5 eV of the Fermi level it is lowest (0.005) at −1.00 eV.", "The remaining notes are on the crystal's structure and ground state.", "The magnetic order is undecided, since a rougher run with opposed spins, which are slight within the atomic spheres, ended near or below parallel spins and wasn't followed up. DFT often gives a metal weak moments that the real one lacks, so this one's may not be real."]}, "run_times": {"this_property": ["Our DFT code, r²SCAN single point with density of states (14 atoms, 240 k-points, 1,260-point k-mesh for the density of states, spin-polarised): 2.0 min on 16 vCPUs (AMD EPYC)."]}}